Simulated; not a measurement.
{"formula": "RbUOCl4", "space_group": "C2/m", "property": "magnetic ordering temperature, exchange couplings and magnons", "method": {"name": "r²SCAN+rVV10 fit to collinear orders' energies, with a classical Monte Carlo", "program": "The DFT code and UppASD 6.0.2", "known_error": "Our tests had too few crystals with such spins to give its error."}, "notes": ["The couplings are from the energies of collinear orders, with the relaxed crystal held. 14 runs were made, in cells of up to 28 atoms. The k-meshes have 12 to 36 points.", "The Curie–Weiss temperature is much rougher than an ordering temperature, and can have the wrong sign where couplings compete.", "With the same couplings, quantum spins S would have mean-field and Curie–Weiss temperatures (S + 1)/S times as large as these classical ones.", "The remaining notes are on the crystal's structure and ground state.", "A partly filled 5f shell has several states in r²SCAN, and a calculation can end in one that is up to 0.1 eV per atom above the lowest, with another gap and another ranking of the magnetic orders.", "The ground state's moments on uranium are the spins alone, without the orbital moments that spin–orbit coupling brings. The real moments on uranium, and their order, may be quite different, or they may vanish.", "r²SCAN puts the filled 5f levels of uranium too high and the empty ones too low, so the real gap may be much wider than r²SCAN's, as it was by 1.5 to 2 eV in our tests of three dioxides.", "With spin–orbit coupling a gap in r²SCAN+rVV10 is usually too narrow, so it needn't be nearer the real one than the gap without.", "r²SCAN+rVV10 can choose the wrong magnetic order, or give one to a crystal that really has none."], "caution": "Some of these results are doubtful; see the notes after them.", "values": {"neel_temperature_K": null}, "structure": {"cell": {"a": 12.193, "b": 4.123, "c": 7.844, "beta": 109.39}, "sites": [["Rb", "2a", 0, 0, 0], ["U", "2d", 0, 0.5, 0.5], ["O", "2c", 0, 0, 0.5], ["Cl", "4i", 0.3454, 0, 0.1812], ["Cl", "4i", 0.3519, 0, 0.6691]], "relaxed_in": "r²SCAN+rVV10", "starting_structure": "a guess, made by putting other elements into another crystal's structure, and relaxing or resizing it with learned potentials"}, "ground_state": {"method": "r²SCAN+rVV10", "program": "dft", "energy_above_hull_meV_per_atom": 0, "magnetic_order": "antiferromagnetic"}, "notes_on_the_results": {"notes": ["Because of the f moments of U, none of the figures below is given as a value.", "They are fitted to E = −Σ J e·e over pairs of unit vectors, so a positive J favours parallel spins. There are 4 couplings, out to 8.2 Å, which take in those of longer bonds. Of the couplings, 1 is too small to tell from none, and taken as none. The fit misses the energies by 0.04 meV per spin, where those energies span 8.1 meV per spin. The spins are U 1.0 μB, by the orders' net moments. Spin–orbit coupling is left out, and the functional describes the f moments of U badly, so what follows may be far from the truth.", "The chief couplings in meV, each with the first atom's number of such neighbours and how their spins lie: U–U −4.04 (2 at 4.12 Å, opposed), +0.03 (4 at 6.44 Å, half opposed), +0.06 (2 at 8.25 Å, parallel).", "All of one atom's couplings add up to: U +8.20 meV. In such a sum each counts as positive where it favours this order. In the model, parallel spins lie 8.0 meV per spin above this order, with the structure held.", "In the model this order is stable against every small turn, so no spiral, canting or other order lies lower.", "In a classical Monte Carlo (UppASD) it orders at 1.0 K, against 32 K in mean field. Its couplings of over a twentieth of the strongest join the spins only into chains. The Monte Carlo's figure then rests on what little holds the order together, and on the shape of the sample that was simulated, so it isn't given as a value. Whether and where the real crystal orders would also depend on quantum fluctuations and on the anisotropy, which is left out. The Curie–Weiss temperature is −30 K for these classical spins.", "Magnons, by UppASD's linear spin-wave theory without anisotropy: their band is 17 meV wide, and long waves travel at 10 km/s in the fastest direction. The long waves' speed in the slowest direction couldn't be settled.", "The remaining notes are on the crystal's structure and ground state.", "The crystal's strongest bonds, judged by their lengths, formed layers before its relaxation, and now form a three-dimensional network."]}, "run_times": {"this_property": ["r²SCAN+rVV10 single point, 12 runs (spin-polarised): from 6 s (14 atoms, 36 k-points) to 20 s (28 atoms, 12 k-points) on 16 vCPUs, summing to 2.5 min.", "r²SCAN+rVV10 single point, 2 runs (14 atoms, 24 k-points, spin-polarised): 19 to 25 s each on 4 vCPUs (Intel Xeon).", "UppASD, classical Heisenberg Monte Carlo temperature scan with the model's ground state and spin waves (2 spins and 8 couplings per cell, supercells of some thousands of spins): 27 s on 16 vCPUs (AMD EPYC).", "Together these used 50 vCPU-minutes."]}}